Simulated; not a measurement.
{"formula": "MgCdS2", "space_group": "I4_1/amd", "property": "refractive index and optical absorption", "method": {"name": "r²SCAN by independent particles, moved to HSE06's gap, without excitons, local fields, phonons or spin–orbit coupling", "program": "dft", "known_error": "In our tests on 54 crystals with direct gaps over 1.2 eV, it missed the refractive index measured below the gap by 3% on average, while Abbe numbers were about a quarter too high, and absorption near the edge was often only half the measured."}, "notes": ["The onsets share the error of HSE06's gap. In our tests on 150 semiconductors to which it gave 1 to 4 eV, HSE06 missed the measured gap by 0.3 eV on average, and was up to about 1 eV too narrow in ionic ones.", "The remaining notes are on the crystal's structure and ground state.", "The gap in r²SCAN is typically 20 to 30% too narrow, by our tests."], "caution": "The crystal's structure or ground state is in some doubt; see the notes after the results.", "values": {"refractive_index_at_long_wavelengths": 2.46, "electronic_permittivity": 6.06, "refractive_index_at_589_nm": 2.59, "refractive_index_at_589_nm_by_polarisation": {"across c": 2.62, "along c": 2.54}, "birefringence_at_long_wavelengths": 0.059, "birefringence_at_589_nm": 0.078, "abbe_number": null, "onset_of_direct_absorption_at_1_per_μm_eV": 3.44, "onset_above_band_gap_eV": 1.59, "onset_of_direct_absorption_at_10_per_μm_eV": 3.81, "direct_absorption_at_589_nm_per_μm": 0, "efficiency_of_an_ideal_solar_cell_0.5_μm_thick_by_direct_absorption_percent": 0.8}, "structure": {"origin_choice": 2, "cell": {"a": 5.338, "c": 10.713}, "sites": [["Mg", "4a", 0, 0.75, 0.125], ["Cd", "4b", 0, 0.25, 0.375], ["S", "8e", 0, 0.25, 0.1173]], "relaxed_in": "r²SCAN", "starting_structure": "a calculated one from the Alexandria database"}, "ground_state": {"method": "r²SCAN", "program": "dft", "energy_above_hull_meV_per_atom": 61, "magnetic_order": "none"}, "notes_on_the_results": {"notes": ["Every transition is moved up by 0.48 eV, which makes the least direct gap 2.57 eV, as in HSE06. The band gap in HSE06 is 1.84 eV, and without phonons nothing is absorbed between the two.", "The transition across r²SCAN's least direct gap, at Γ, is forbidden or nearly so: its Kane energy 2|p|²/m is under 0.01 eV. The first transition at that point whose mean Kane energy is 1 eV or more lies 0.95 eV higher.", "Direct absorption that is under 1 per μm, but can still matter in a thick piece, begins at the least direct gap of 2.57 eV.", "Some polarisation reaches 1 per μm at 3.41 eV, and at 3.52 eV all of them do, a spread of 0.11 eV. By axis, it is first reached at 3.41 eV across c and 3.52 eV along c.", "Up to 10 eV, the mean ε₂, smoothed by 0.1 eV, has peaks of 13 at 6.5 eV and 9.7 at 8.4 eV.", "The mean index rises by 0.1051 from 656 to 486 nm, for an Abbe number of 15.1, which doesn't count, since the crystal absorbs at or near those wavelengths.", "Sunlight (AM1.5G) offers 18.4 mA/cm² above the band gap of 1.84 eV, of which a film 500 nm thick on a mirror, with no reflection at its front, absorbs 0.6 by direct transitions. With only the radiative loss of a perfect absorber with that gap, a film's efficiency would be 0.8%. With so indirect a gap a real film also absorbs with a phonon's help, as silicon does, and could be far more efficient.", "The remaining notes are on the crystal's structure and ground state.", "Another structure of this formula, one built by analogy in space group P-4m2, lies 43 meV per atom below the crystal."]}, "run_times": {"this_property": ["HSE06 single point with band energies (8 atoms, 5×5×5 k-mesh, bands at 6 k-points): 21 s on 16 vCPUs (AMD EPYC).", "r²SCAN single point with independent-particle optics (8 atoms, 147 k-points, 73 bands, k·p interpolation between the k-points): 30 s on 4 vCPUs (AMD EPYC).", "r²SCAN single point with independent-particle optics (8 atoms, 147 k-points, 1 k-point for the optics, 14 empty bands): 5 s on 4 vCPUs (AMD EPYC).", "Together these used 7.9 vCPU-minutes."]}}